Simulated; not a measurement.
{"formula": "Ag2SeO3", "space_group": "P2_1/c", "property": "refractive index and optical absorption", "method": {"name": "r²SCAN by independent particles, moved to HSE06's gap, without excitons, local fields, phonons or spin–orbit coupling", "program": "dft", "known_error": "In our tests on 54 crystals with direct gaps over 1.2 eV, it missed the refractive index measured below the gap by 3% on average, while Abbe numbers were about a quarter too high, and absorption near the edge was often only half the measured."}, "notes": ["The onsets share the error of HSE06's gap. In our tests on 80 compounds of Cu or Ag, HSE06 missed the measured gap by 0.35 eV on average, and was usually too narrow.", "The remaining notes are on the crystal's structure and ground state.", "r²SCAN puts Cu's and Ag's filled d levels too high, so such a compound's gap is typically 0.8 to 1.5 eV too narrow, and can close."], "values": {"refractive_index_at_long_wavelengths": 2.09, "electronic_permittivity": 4.38, "refractive_index_at_589_nm": 2.16, "refractive_index_at_589_nm_by_polarisation": {"at 29° from c": 2.1, "at 29° from a": 2.18, "along b": 2.19}, "birefringence_at_long_wavelengths": 0.082, "birefringence_at_589_nm": 0.086, "abbe_number": 23, "onset_of_direct_absorption_at_1_per_μm_eV": 3.98, "onset_above_band_gap_eV": 0.64, "onset_of_direct_absorption_at_10_per_μm_eV": 4.41, "direct_absorption_at_589_nm_per_μm": 0, "efficiency_of_an_ideal_solar_cell_0.5_μm_thick_by_direct_absorption_percent": 0.2}, "structure": {"cell": {"a": 4.821, "b": 10.358, "c": 6.986, "beta": 89.7}, "sites": [["Ag", "4e", 0.2293, 0.0848, 0.1271], ["Ag", "4e", 0.2217, 0.7492, 0.0965], ["Se", "4e", 0.2515, 0.0924, 0.6578], ["O", "4e", 0.1034, 0.6064, 0.8557], ["O", "4e", 0.2739, 0.5347, 0.313], ["O", "4e", 0.3124, 0.2186, 0.812]], "relaxed_in": "r²SCAN", "starting_structure": "a calculated one from the Materials Project"}, "ground_state": {"method": "r²SCAN", "program": "dft", "energy_above_hull_meV_per_atom": 0, "magnetic_order": "none"}, "notes_on_the_results": {"notes": ["Every transition is moved up by 1.15 eV, which makes the least direct gap 3.43 eV, as in HSE06. The band gap in HSE06 is 3.35 eV, and without phonons nothing is absorbed between the two.", "The transition across r²SCAN's least direct gap, at Γ, is weak: its Kane energy 2|p|²/m is 0.02 eV, as a mean over polarisations. The first transition at that point whose mean Kane energy is 1 eV or more lies 1.99 eV higher.", "Direct absorption that is under 1 per μm, but can still matter in a thick piece, begins at the least direct gap of 3.43 eV.", "Some polarisation reaches 1 per μm at 3.94 eV, and at 4.21 eV all of them do, a spread of 0.27 eV. The first polarisation lies at 39° from a and the last along b, 90° apart.", "Up to 10 eV, the mean ε₂, smoothed, has a peak of 4.4 at 6.5 eV."]}, "run_times": {"this_property": ["HSE06 single point with band energies (24 atoms, 45 k-points, bands at 3 k-points): 69 s on 16 vCPUs (AMD EPYC).", "r²SCAN single point with independent-particle optics, 2 runs (24 atoms, 48 k-points): 38 s (1 k-point for the optics, 35 empty bands) and 12 min (74 empty bands) on 4 vCPUs (AMD EPYC).", "Together these used 69 vCPU-minutes."]}}